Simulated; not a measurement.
{"formula": "Sr2SnO4", "space_group": "I4/mmm", "property": "Seebeck coefficient against doping and temperature", "of": {"carriers": "electrons"}, "method": {"name": "Boltzmann equation at a constant relaxation time, on HSE06's bands with spin–orbit coupling, as our own script fitted them to its levels and r²SCAN's", "program": "The DFT code and BoltzTraP2 26.3.1"}, "notes": ["BoltzTraP2 interpolated the bands from 113 k-points that symmetry leaves distinct, and misses further points near the edges by about 1 meV.", "Each mass is that of one parabolic band with as many electrons and the same conductivity or Seebeck coefficient.", "The values without an axis are for grains of all orientations side by side.", "While one sign of carrier conducts, the coefficient depends on how the relaxation time changes with energy, and not on its length. The second set of values has scattering in proportion to the density of states, which in doped crystals missed measurements by more, nearly always falling short, and sometimes had the wrong sign.", "The highest power factor is sought among the dopings of 10¹⁷ to 10²¹ per cm³ that give the coefficient the carriers' own sign, and leave the Fermi level within 0.5 eV of the gap.", "Doping only moves the Fermi level in the static crystal's bands, which is crude at 10²¹ per cm³. Phonon drag and polarons are left out, and whether the crystal can be so doped or so heated isn't calculated.", "The remaining notes are on the crystal's structure and ground state.", "The gap in r²SCAN is typically 20 to 30% too narrow, by our tests."], "caution": "Some of these results are doubtful; see the notes after them.", "values": {"net_doping_per_cm3": [1e+18, 1e+19, 1e+20, 1e+21], "seebeck_coefficient_microvolt_per_K": {"300 K": [-360, -174, -50, null], "600 K": [-451, -257, -96, null], "900 K": [-504, -308, -133, null]}, "seebeck_coefficient_with_scattering_by_density_of_states_microvolt_per_K": {"300 K": [-312, -134, -30, null], "600 K": [-401, -210, -61, null], "900 K": [-453, -259, -90, null]}, "seebeck_coefficient_by_axis_microvolt_per_K": {"a": {"300 K": [-361, -175, -51, null], "600 K": [-452, -258, -97, null], "900 K": [-506, -311, -136, null]}, "c": {"300 K": [-359, -173, -48, null], "600 K": [-448, -254, -91, null], "900 K": [-499, -303, -126, null]}}, "conductivity_over_relaxation_time_1e18_per_ohm_m_s": {"300 K": [0.078, 0.77, 7.3, null], "600 K": [0.076, 0.75, 7.2, null], "900 K": [0.074, 0.73, 7.0, null]}, "conductivity_over_relaxation_time_by_axis_1e18_per_ohm_m_s": {"a": {"300 K": [0.082, 0.82, 7.8, null], "600 K": [0.08, 0.8, 7.7, null], "900 K": [0.079, 0.78, 7.6, null]}, "c": {"300 K": [0.07, 0.69, 6.2, null], "600 K": [0.067, 0.66, 6.1, null], "900 K": [0.063, 0.63, 5.8, null]}}, "fermi_level_above_the_conduction_band_bottom_eV": {"300 K": [-0.04, 0.03, 0.21, null], "600 K": [-0.14, -0.01, 0.2, null], "900 K": [-0.26, -0.07, 0.18, null]}, "conductivity_mass_in_electron_masses": {"300 K": [0.36, 0.36, 0.39, null], "600 K": [0.37, 0.37, 0.39, null], "900 K": [0.38, 0.39, 0.4, null]}, "seebeck_mass_in_electron_masses": {"300 K": [0.35, 0.36, 0.36, null], "600 K": [0.36, 0.36, 0.37, null], "900 K": [0.36, 0.36, 0.37, null]}, "highest_power_factor_over_relaxation_time_1e10_W_per_m_K2_s": {"300 K": 2.5, "600 K": 6.9, "900 K": 12}, "doping_at_that_power_factor_per_cm3": {"300 K": 2e+19, "600 K": 5e+19, "900 K": 1e+20}, "seebeck_coefficient_at_that_power_factor_microvolt_per_K": {"300 K": -130, "600 K": -131, "900 K": -135}, "gap_of_these_bands_eV": 4.51}, "structure": {"cell": {"a": 4.057, "c": 12.622}, "sites": [["Sr", "4e", 0, 0, 0.3537], ["Sn", "2a", 0, 0, 0], ["O", "4c", 0, 0.5, 0], ["O", "4e", 0, 0, 0.1633]], "relaxed_in": "r²SCAN", "starting_structure": "a calculated one from the Materials Project"}, "ground_state": {"method": "r²SCAN", "program": "dft", "energy_above_hull_meV_per_atom": 6, "magnetic_order": "none"}, "notes_on_the_results": {"notes": ["The bands are r²SCAN's, corrected by a fit to HSE06's own levels at 71 k-points. Near the edges the fit misses a point that is left out of it by about 8 meV, on average.", "The bands have a gap of 4.51 eV, against a gap of 3.59 eV in r²SCAN with spin–orbit coupling.", "Within 0.3 eV of their bottom, the conduction bands have minima at Γ (one valley).", "A null Seebeck coefficient at one doping is where the Fermi level would lie over 0.5 eV beyond the gap, which wasn't calculated.", "The remaining notes are on the crystal's structure and ground state.", "The crystal lies 6 meV per atom above another structure of this formula, one from the Materials Project in space group P4_2/ncm."], "on_the_method": {"known_error": "In our only tests with gaps over 1 eV in r²SCAN, on three oxides and TiCoSb, whose gaps reach 2.2 eV, it fell short of all 14 measured coefficients, typically by a third."}}, "run_times": {"this_property": ["r²SCAN+SOC single point with band energies, 2 runs (7 atoms, 100 k-points): 9 s (bands at 48 k-points) and 10 s (bands at 90 k-points) on 16 vCPUs (AMD EPYC).", "r²SCAN+SOC single point with band energies, 2 runs (7 atoms, 100 k-points): 11 s (bands at 12 k-points) and 13 s (bands at 19 k-points) on 4 vCPUs (AMD EPYC).", "Gaussian-process model of a hybrid's correction to the bands, 4 runs: 1 s each on 4 vCPUs (Intel Xeon), summing to 4 s.", "HSE06+SOC single point with band energies, 3 runs (7 atoms, 75 k-points, light settings): from 41 s (bands at 18 k-points) to 85 s (bands at 23 k-points) on 16 vCPUs, summing to 2.9 min.", "BoltzTraP2, band interpolation and Boltzmann transport (7 atoms, 8 bands, 113 irreducible k-points): 5 s on 4 vCPUs (Intel Xeon).", "BoltzTraP2, band interpolation and search for valleys (7 atoms, 8 bands, 113 irreducible k-points): 2 s on 4 vCPUs (Intel Xeon).", "Together these used 54 vCPU-minutes."]}}